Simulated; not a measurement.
{"formula": "TiCoAs", "space_group": "F-43m", "property": "band gap", "method": {"name": "HSE06, without phonons or spin–orbit coupling, but for the values that name the coupling", "program": "dft", "known_error": "In our tests on eight compounds of Cr, Fe, Co or Ni without moments, HSE06's gap was always wider than the measured one, by 0.5 to 2.3 eV, about as much as it lay above plain r²SCAN's."}, "notes": ["HSE06's band edges were sought on its k-mesh, at points where the ground state's bands lie at or near their edges, and where its own levels pointed to a narrower gap. So a place that symmetry doesn't fix is usually taken from those bands, and is only rough.", "Coordinates of k are in the reciprocal axes of the conventional cell."], "structure": {"cell": {"a": 5.566}, "sites": [["Ti", "4a", 0, 0, 0], ["Co", "4c", 0.25, 0.25, 0.25], ["As", "4b", 0.5, 0.5, 0.5]], "relaxed_in": "r²SCAN", "starting_structure": "a calculated one from the Open Quantum Materials Database"}, "values": {"band_gap_eV": 1.75, "gap_type": "indirect", "valence_top_at": "Γ", "conduction_bottom_at": "X", "least_direct_gap_eV": 2.7, "least_direct_gap_at": "near k = (0.26, 0.13, 0.01)", "band_gap_with_spin_orbit_eV": 1.74}, "ground_state": {"method": "r²SCAN", "program": "dft", "energy_above_hull_meV_per_atom": 0, "band_gap_eV": 1.46, "magnetic_order": "none"}, "notes_on_the_results": {"notes": ["The gap with spin–orbit coupling is HSE06's, less the 0.01 eV that the coupling takes from the gap in r²SCAN on this structure."]}, "run_times": {"this_property": ["HSE06 single point with band energies (3 atoms, 7×7×7 k-mesh, bands at 7 k-points): 11 s on 16 vCPUs (AMD EPYC).", "r²SCAN+SOC single point with band energies (3 atoms, 6×6×6 k-mesh, with a search for the band edges over many further k-points): 10 s on 4 vCPUs (AMD EPYC).", "Together these used 3.6 vCPU-minutes.", "Of these, the runs added for a study of the band edges with spin–orbit coupling (methods run: r²SCAN+SOC) used 40 vCPU-seconds.", "A calculation may also rest on runs that weren't added for it."]}}